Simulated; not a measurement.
{"formula": "CdRhPuO6", "space_group": "P-31c", "property": "relaxed structure and formation energy", "method": {"name": "r²SCAN", "program": "dft", "known_error": "On compounds of Pa to Cm in our tests, with or without rVV10, it missed over 50 measured formation enthalpies by 0.07 to 0.08 eV per atom and 147 volumes by 2.2% on average."}, "notes": ["A learned potential took the relaxation's first steps, and DFT finished it. No distortion of lower symmetry was looked for, except any that an order of spins or orbitals brings, so the crystal may be unstable against one.", "The values with spin–orbit coupling rest on a further run, with no atom moved and the spins started along c. All the others leave it out. With Pa to Cm we haven't tested the coupling's effect on the formation energy against measurement, and it can differ much between functionals and between programs.", "The hull is built from a list of measured and predicted phases of these elements, in the same method. Most of those were relaxed by a learned potential and then loosely by DFT, which in a few left the potential's cell as it was.", "In our tests the cohesive energies of 22 transition metals missed by 0.4 eV per atom on average, and a compound carries its elements' errors in proportion.", "In our tests the cohesive energies of Th to Cm missed by up to 1 eV per atom.", "The density takes Pu's mass number as 244.", "The formation energy is relative to hcp Cd, fcc Rh, distorted δ-Pu (not its usual form, antiferromagnetic in r²SCAN, unlike the real metal) and O₂ molecules.", "Our list of phases has no other structure of this formula, so none was compared.", "A partly filled 5f shell has several states in r²SCAN, and a calculation can end in one that is up to 0.1 eV per atom above the lowest, with another gap and another ranking of the magnetic orders.", "The moments on plutonium are the spins alone, without the orbital moment, which opposes the spin and is usually as large or larger. The real moments on plutonium, and their order, may be quite different, or they may vanish.", "Plutonium has no stable isotope, so this crystal is radioactive.", "With spin–orbit coupling a gap in r²SCAN is usually too narrow, so it needn't be nearer the real one than the gap without.", "r²SCAN can choose the wrong magnetic order, or give one to a crystal that really has none."], "caution": "Some of these results are doubtful; see the notes after them.", "values": {"formation_energy_eV_per_atom": -1.74, "energy_above_hull_meV_per_atom": 56, "cohesive_energy_eV_per_atom": 4.72, "band_gap_eV": 0.7, "gap_is_direct": false, "least_direct_gap_eV": 0.83, "density_g_per_cm3": 7.93, "volume_Å3_per_atom": 12.92, "magnetic_order": "antiferromagnetic", "kind_of_order_is_decided_in_this_method": false, "net_moment_μB_per_formula_unit": 0.0, "formation_energy_with_spin_orbit_eV_per_atom": -1.806, "band_gap_with_spin_orbit_eV": 0.53, "dimensions_of_bonding": 3, "is_polar": false, "nearest_neighbours_Å": {"Rh–O": 2.01, "Pu–O": 2.03, "Cd–O": 2.28}, "neighbours": {"Cd": "6 O at 2.28 Å [CdO₆ octahedron]", "Rh": "6 O at 2.01 Å [RhO₆ octahedron, angles 85 to 92°]", "Pu": "6 O at 2.03 Å [PuO₆ octahedron, angles 84 to 93°]", "O": "1 Rh at 2.01 Å, 1 Pu at 2.03 Å and 1 Cd at 2.28 Å"}, "shortest_distances_of_other_pairs_Å": {"Rh–Pu": 3.0, "Cd–Rh": 3.9, "Cd–Pu": 3.9}, "lowest_mixture_of_other_formulas": [{"formula": "CdPuO4", "space_group": "Cmmm", "share_of_atoms": 0.667, "formation_energy_eV_per_atom": -2.216, "structure_is_by_analogy": true}, {"formula": "RhO2", "space_group": "P4_2/mnm", "share_of_atoms": 0.333, "formation_energy_eV_per_atom": -0.956, "structure_is_from": "the Materials Project"}], "energy_above_that_mixture_meV_per_atom": 56}, "structure": {"cell": {"a": 5.188, "c": 9.977}, "sites": [["Cd", "2b", 0, 0, 0], ["Rh", "2c", "1/3", "2/3", 0.25], ["Pu", "2d", "2/3", "1/3", 0.25], ["O", "12i", 0.0025, 0.3524, 0.138]], "relaxed_in": "r²SCAN", "before_relaxation": {"source": "a calculated one from the Alexandria database", "space_group": "P-31c", "cell": {"a": 5.237, "c": 10.205}, "sites": [["Cd", "2b", 0, 0, 0], ["Rh", "2c", "1/3", "2/3", 0.25], ["Pu", "2d", "2/3", "1/3", 0.25], ["O", "12i", 0.0018, 0.3527, 0.1387]]}}, "notes_on_the_results": {"notes": ["Through its 6 O, Cd shares corners with 6 Rh and 6 Pu. Through its 6 O, Rh shares edges with 3 Pu, and corners with 6 Cd. Through its 6 O, Pu shares edges with 3 Rh, and corners with 6 Cd.", "The magnetic order is undecided, since the lowest states are too close to rank with confidence.", "The band gap is indirect, from Γ to M. The least direct gap lies at Γ. r²SCAN puts the filled 5f levels of plutonium too high and the empty ones too low, so the real gap may be much wider than r²SCAN's, as it was by 1.5 to 2 eV in our tests of three dioxides.", "Spin–orbit coupling changes the gap by at most a third, and on average narrows the direct gaps by under a third of the least one, so the bands are taken not to be inverted by it."]}, "run_times": {"relaxation_and_ground_state": ["The learned potential PET-OMat, first guess at the structure, which DFT may not use (18 atoms): 10 s on 4 vCPUs (AMD EPYC).", "r²SCAN single point, 7 runs (18 atoms): from 13 s (75 k-points, light settings) to 78 s (96 k-points, spin-polarised, light settings) on 4 vCPUs (Intel Xeon), summing to 6.1 min.", "r²SCAN single point, 13 runs (spin-polarised): from 32 s (18 atoms, 196 k-points) to 3.5 min (36 atoms, 48 k-points, light settings) on 16 vCPUs (Intel Xeon), summing to 15 min.", "r²SCAN relaxation (18 atoms, 108 k-points, spin-polarised, 5 steps): 59 s on 16 vCPUs (Intel Xeon).", "r²SCAN single point with band energies, 2 runs (18 atoms, 196 k-points, spin-polarised): 74 s (bands at 28 k-points) and 86 s (bands at 73 k-points) on 16 vCPUs (Intel Xeon).", "r²SCAN single point with band energies (18 atoms, 75 k-points, bands at 9 k-points, spin-polarised): 2.2 min on 4 vCPUs (Intel Xeon).", "r²SCAN+SOC single point with band energies, 2 runs (18 atoms, 75 k-points): 2.7 min (bands at 9 k-points) and 9.8 min (with a search for the band edges over many further k-points) on 16 vCPUs (Intel Xeon).", "Together these used 8.8 vCPU-hours."]}}